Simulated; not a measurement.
{"formula": "RhVO4", "space_group": "Pnc2", "property": "Bader charges", "method": {"name": "r²SCAN, with Bader's analysis of the density", "program": "our DFT code", "known_error": "In our tests on over 100 crystals, our DFT code's and VASP's mean charges of an element differed by 0.01 e in the median, and by about 0.3 e at most, in perchlorates, where our DFT code's match a calculation with all the electrons."}, "notes": ["A Bader charge is not an oxidation state: in a salt it's usually smaller, and in an alloy it also counts how the atoms share the space.", "Our own script averages the atoms' charges, and gives any maximum of the density on a bond between two like atoms of a non-metal or metalloid to those atoms."], "caution": "The crystal's structure or ground state is in some doubt; see the notes after the results.", "values": {"mean_charges_e": {"Rh": 1.54, "V": 2.3, "O": -0.96}, "mean_basin_volumes_Å3": {"Rh": 11.4, "V": 6.5, "O": 10.6}}, "structure": {"cell": {"a": 4.894, "b": 4.381, "c": 5.618}, "sites": [["Rh", "2a", 0, 0, 0], ["V", "2b", 0.5, 0, 0.3339], ["O", "4c", 0.1913, 0.2243, 0.2587], ["O", "4c", 0.3425, 0.7425, 0.5223]], "relaxed_in": "r²SCAN", "starting_structure": "a calculated one from the Alexandria database"}, "ground_state": {"method": "r²SCAN", "program": "our DFT code", "energy_above_hull_meV_per_atom": 12, "magnetic_order": "none"}, "notes_on_the_results": {"notes": ["The remaining notes are on the crystal's structure and ground state.", "The crystal lies 12 meV per atom above another structure of this formula, one from our own calculations in space group Cmcm.", "In r²SCAN, a gap as narrow as this crystal's is often half the real one, or less."]}, "run_times": {"this_property": ["Our DFT code, r²SCAN single point with Bader charges (12 atoms, 336 k-points): 24 s on 4 vCPUs (AMD EPYC)."]}}